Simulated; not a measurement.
{"material": "amorphous Si₈₇Al₁₃ oxide", "nominal_atomic_percent": {"Al": 4.43, "O": 65.93, "Si": 29.64}, "how_its_cells_were_made": "The learned potential PET-MAD-S 1.6 cooled 6 melts of about 99 atoms (starting temperature 4200 to 4500 K) at 92 to 99 K/ps, with its pressure corrected to DFT's, to 45% of their starting temperature, and then to 300 K in a few ps. VASP, in r²SCAN+rVV10 without spin, then relaxed each glass's atoms and volume at 0 K. Springs kept the hot anions from pairing. So fast a quench leaves more disorder than a real glass has, and the composition may really crystallise or unmix.", "cell": "Number 4 of 6. One cell's values scatter about the glass's.", "atoms_in_the_cell": {"Al": 6, "O": 67, "Si": 29}, "structure": {"method": "A learned potential's quench, last relaxed in r²SCAN+rVV10 by our DFT code.", "cubic_cell_side_angstrom": 11.512, "positions_angstrom": {"Al": [[2.58, 2.56, 0.02], [3.49, 1.24, 8.9], [8.9, 7.8, 3.08], [3.17, 11.3, 2.03], [10.71, 6.54, 11.07], [5.79, 7.75, 2.77]], "O": [[6.56, 10.84, 7.43], [6.36, 3.06, 10.96], [7.46, 7.26, 2.1], [7.04, 1.93, 7.38], [8.12, 5.98, 8.81], [4.44, 0.87, 2.47], [4.47, 10.21, 0.73], [1.1, 8.35, 3.11], [5.99, 9.72, 10.2], [9.24, 7.64, 7.21], [4.36, 9.88, 6.11], [10.94, 3.96, 1.93], [1.3, 8.82, 9.98], [6.6, 0.76, 9.64], [6.32, 2.7, 2.01], [10.81, 1.99, 8.51], [9.12, 6.45, 0.17], [5.8, 4.77, 8.73], [2.05, 0.82, 1.04], [3.93, 1.43, 10.71], [0.21, 10.73, 0.04], [3.31, 4.43, 7.91], [10.88, 0.06, 6.6], [5.99, 0.67, 0.38], [8.7, 2.91, 0.87], [0.02, 10.22, 4.5], [8.74, 7.31, 4.7], [3.7, 8.11, 10.57], [7.03, 5.02, 0.95], [8.88, 0.4, 8.22], [4.11, 11.38, 8.18], [0.28, 5.24, 11.37], [2.89, 8.53, 7.98], [4.44, 7.74, 1.64], [9.19, 9.71, 5.8], [9.35, 0.33, 4.48], [4.84, 2.44, 8.82], [6.85, 8.4, 6.04], [4.31, 7.34, 6.18], [7.11, 0.27, 2.74], [2.97, 3.87, 10.42], [6.62, 7.32, 11.2], [2.21, 6.33, 9.36], [9.5, 2.23, 6.19], [2.27, 9.33, 0.88], [9.39, 2.61, 3.4], [2.43, 10.56, 3.38], [5.24, 3.43, 6.38], [10.81, 1.38, 1.34], [0.9, 4.01, 8.93], [8.26, 8.51, 9.5], [5.16, 0.86, 5.87], [0.1, 7.96, 0.6], [5.96, 7.46, 8.71], [0.85, 1.88, 10.72], [10.33, 7.03, 2.57], [5.72, 6.74, 4.14], [7.25, 2.19, 4.83], [1.91, 3.52, 1.29], [1.92, 1.62, 8.43], [8.8, 9.55, 2.91], [7.22, 9.98, 0.91], [6.13, 9.4, 3.19], [6.5, 5.95, 6.59], [1.19, 5.95, 2.14], [10.53, 7.07, 9.45], [2.11, 8.84, 5.46]], "Si": [[0.71, 2.42, 9.09], [5.98, 10.53, 0.08], [0.76, 4.63, 1.27], [7.62, 6.49, 0.66], [3.76, 8.68, 0.57], [10.26, 10.78, 5.31], [7.29, 0.55, 8.18], [9.12, 7.3, 8.76], [0.92, 9.26, 11.47], [7.38, 10.17, 2.55], [8.48, 8.26, 5.93], [6.63, 6.04, 8.19], [6.71, 8.28, 9.89], [9.96, 2.7, 1.89], [2.35, 4.72, 9.22], [4.81, 3.84, 7.9], [2.55, 7.91, 9.41], [5.03, 11.09, 6.89], [0.51, 0.78, 0.46], [8.86, 1.85, 4.72], [7.16, 3.45, 0.82], [5.58, 1.81, 10.35], [6.16, 2.13, 6.04], [5.85, 7.14, 5.67], [10.02, 1.2, 7.36], [5.94, 1.15, 2.05], [1.45, 9.54, 4.14], [3.39, 8.63, 6.43], [0.32, 7.3, 2.24]]}}, "density": {"method": "The volume that VASP's r²SCAN+rVV10 gave after the learned potential's quench.", "known_error": "It was 4% from the measured density (root mean square) in 45 oxide glasses and dense films.", "caution": "Some of these results are doubtful; see the notes after them.", "g_per_cm3": 2.23, "notes_on_the_results": {"caution": ["In this cell, 9.2% of the volume lies over 2.2 Å from any atom, where another cell of this glass has 2%. Such holes can put the density, the conductivity and the dielectric constants far under a dense film's."]}}, "thermal_conductivity": {"method": "Calculated by the harmonic theory of Allen and Feldman, in r²SCAN+rVV10 without spin, by our plane-wave PAW DFT code. That relaxed the cell's atoms again at its volume, to 0.003 eV/Å, and found its force constants by perturbation theory, at 500 eV and Γ. They were interpolated to 4×4×4 wavevectors, with the long-ranged forces of the Born charges. A mode's diffusivity sums its couplings to the others by the heat flux, and we gave that sum's delta function a Gaussian's standard deviation of 1.5 meV, which is four spacings of the lower half of the modes. The modes have Bose–Einstein statistics, and the structure is frozen at every temperature. Anharmonicity, the long free paths of sound waves, any electrons' heat and a film's interfaces are left out.", "known_error": "It usually reads low, and it failed its check on films. For about 55 bulk oxide glasses at room temperature, it gave a median 0.8 of the measured value, and 0.65 to 1.1 for eight in ten. About a quarter of those were measured as diffusivities, which we multiplied by our own heat capacities. For 19 oxide and nitride films the median was 0.8 too, but that range was 0.5 to 1.6, and it predicted the changes between one laboratory's films no better than assuming none. In–Zn and In–Ga–Zn oxides read 0.45 to 0.75, and no oxide of Hf or Zr could be checked. Other temperatures are nearly unchecked, and the cold values can be much lower still, as Si₃N₄'s was at 100 K.", "at_300_k_w_per_m_k": 0.835, "along_x_y_and_z_at_300_k_w_per_m_k": [0.838, 0.816, 0.851], "by_temperature_w_per_m_k": {"100 K": 0.407, "150 K": 0.571, "200 K": 0.686, "250 K": 0.77, "300 K": 0.835, "400 K": 0.924, "500 K": 0.981, "600 K": 1.02}}, "dielectric_response": {"method": "Perturbation theory in r²SCAN+rVV10 by our DFT code, on a shifted 2×2×2 mesh, with the ions' part from the harmonic modes at Γ. One soft mode can dominate that part in a cell.", "known_error": "These weren't themselves checked against measurements. In 356 oxide cells both constants were a median 2% above those of a method in VASP, whose static constant erred by about 25% against measured oxides. That one was 1.6 to 1.8 times too high for five of nine films with much La or Zr, and only 0.4 to 0.6 of the four highest measured constants, those of Nb₂O₅, SrTa₂O₆, LaLuO₃ and a bismuth borate.", "electronic_dielectric_constant": 2.16, "static_dielectric_constant": 4.12, "mean_born_charges_e": {"Al": 2.62, "O": -1.6, "Si": 3.15}}, "run_times": ["r²SCAN+rVV10 relaxation, perturbation theory with a field and Allen–Feldman sums in our DFT code (102 atoms): 691 s on 16 vCPUs (AMD EPYC)."]}